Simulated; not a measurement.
{"material": "amorphous Ti₀.₇Ga₀.₃O₁.₈₅ on Si", "family": "amorphous insulators on silicon, germanium and other cubic channels", "design": {"channel": "Si", "host": "Ti", "guest": "Ga", "share": 0.3, "nitrogen": 0}, "what": "one cell of amorphous Ti₀.₇Ga₀.₃O₁.₈₅", "formula": "Ga12Ti28O74", "method": "Quenched from the melt with the learned potential PET-MAD, which also gave the vibrations, and relaxed with its cell in r²SCAN (our DFT code). The gap with vibrations is from one snapshot, so its difference from the gap at rest is noisy. A gap is at Γ. It passes over one filled level for every 20 anions, and up to as many empty ones that are spread over fewer than ten atoms. The number of empty levels that are passed over is 3 in r²SCAN, 3 in HSE06, and in dielectric-dependent PBE0 3 at rest and 4 in the snapshot. So those four gaps may not all end on the same level. With 3 empty levels passed over in each, and the same filled ones, the gaps would be 3.46, 4.68, 5.27 and 5.17 eV. Our DFT code is version 0.2.0, and VASP is version 6.6.1, in our patched build r10. PET-MAD gives forces in two ways, as the gradient of its energy and by a quicker direct prediction, which needn't agree with it. This cell was quenched with the gradient, and the glasses in the method's own check against measurements with the direct forces. The optical permittivity is from r²SCAN in VASP.", "check_against_measurements": {"summary": "This method failed its check, against internal photoemission from one group on 12 channels and photoemission from seven groups on silicon. Between channels, a change in the insulator's conduction edge over the channel's valence edge was 0.68 eV off (root mean square), where 0.5 was allowed and predicting no change gives 0.70. A change of insulator was 0.69 eV off for electrons, against 0.64, and 0.87 for holes, against 0.92. Without silica, both were about twice as far off as predicting no change. Against internal photoemission, the conduction edges of insulators other than silica lay 0.5 eV too low on silicon, on average, and 0.5 eV too high on germanium. Barriers for holes were 0.7 eV too high on average, and Al₂O₃'s and HfO₂'s on silicon 0.9 to 2.3 eV too high. Nine of the alloy channels weren't compared, SiGe among them. The channel's gap, which the barrier for electrons subtracts, is unchecked, as are the density, the permittivity and the bonds.", "properties": {}}, "caveats": ["By our own rule, a cell is partly crystallised if its cations' strongest Bragg peak is over half a perfect crystal's. Glassy ones have 0.15 to 0.4 of it, and some lie between.", "The hybrid's gaps of these glasses can miss those of real films by about 2 eV either way. Silica's is 9.9 eV against a measured 8.9 (Afanas'ev and Stesmans, 2000)."], "quench_ps": 15.0, "partly_crystallised": false, "density_g_cm3": 3.625, "optical_permittivity_zz": 4.314, "gap_ev": {"r2scan": 3.458, "hse06": 4.678, "dielectric_dependent_pbe0": 5.268, "dielectric_dependent_pbe0_with_vibrations": 5.208}, "cations": {"Ga": {"anions_around": 4.167, "median_bond_angstrom": 1.849}, "Ti": {"anions_around": 4.964, "median_bond_angstrom": 1.905}}, "largest_force_left_ev_angstrom": 0.043, "structure_from_learned_potential": {"lattice_angstrom": [[11.581, 0.0, 0.0], [0.0, 11.581, 0.0], [0.0, 0.0, 11.581]], "sites_fractional": [["O", 0.4655, 0.8989, 0.5383], ["O", 0.7484, 0.258, 0.0303], ["O", 0.6523, 0.0814, 0.1914], ["Ti", 0.8175, 0.9659, 0.4983], ["Ga", 0.1708, 0.7448, 0.0891], ["O", 0.3253, 0.2698, 0.7493], ["O", 0.5103, 0.7882, 0.2517], ["Ti", 0.1596, 0.0103, 0.0862], ["Ti", 0.4125, 0.622, 0.1119], ["O", 0.2878, 0.8354, 0.3836], ["Ga", 0.4245, 0.8547, 0.6827], ["O", 0.9721, 0.5452, 0.5745], ["O", 0.0583, 0.1059, 0.0308], ["Ga", 0.0716, 0.2479, 0.9673], ["Ti", 0.0143, 0.0941, 0.3101], ["Ga", 0.4063, 0.3009, 0.3947], ["Ti", 0.0479, 0.0843, 0.5716], ["O", 0.3499, 0.0789, 0.8896], ["Ti", 0.5714, 0.5592, 0.3577], ["O", 0.4891, 0.4311, 0.4328], ["O", 0.2967, 0.9208, 0.7432], ["O", 0.423, 0.6929, 0.6762], ["Ti", 0.5938, 0.5354, 0.8982], ["Ti", 0.1604, 0.4842, 0.0156], ["O", 0.7731, 0.1711, 0.7612], ["O", 0.3083, 0.5166, 0.0623], ["O", 0.44, 0.5, 0.8233], ["Ga", 0.5265, 0.0554, 0.5009], ["O", 0.0687, 0.7638, 0.4753], ["Ti", 0.7754, 0.1207, 0.1174], ["O", 0.1676, 0.8772, 0.9903], ["O", 0.8215, 0.8444, 0.3923], ["O", 0.789, 0.3537, 0.5882], ["O", 0.3255, 0.3077, 0.2501], ["O", 0.1154, 0.3902, 0.6256], ["Ti", 0.8368, 0.4022, 0.9989], ["Ti", 0.5674, 0.6532, 0.6085], ["O", 0.9357, 0.8522, 0.9091], ["O", 0.0932, 0.9681, 0.2263], ["O", 0.0993, 0.6238, 0.0214], ["O", 0.5241, 0.8805, 0.8148], ["O", 0.9954, 0.2275, 0.5573], ["O", 0.7108, 0.6219, 0.2915], ["Ti", 0.1385, 0.8558, 0.3683], ["O", 0.9043, 0.7658, 0.1361], ["O", 0.4419, 0.0875, 0.6445], ["O", 0.9333, 0.9778, 0.6279], ["O", 0.6829, 0.027, 0.5237], ["O", 0.9013, 0.1196, 0.2045], ["O", 0.1056, 0.0081, 0.4347], ["Ti", 0.0366, 0.6808, 0.6088], ["Ti", 0.9456, 0.3821, 0.548], ["O", 0.4752, 0.2655, 0.0582], ["O", 0.9218, 0.6176, 0.3093], ["Ti", 0.8098, 0.7508, 0.2657], ["O", 0.6414, 0.5277, 0.5432], ["O", 0.2143, 0.3044, 0.0259], ["O", 0.6049, 0.3605, 0.8572], ["O", 0.9003, 0.0734, 0.4227], ["Ga", 0.7385, 0.0508, 0.8511], ["Ti", 0.2181, 0.4752, 0.5481], ["O", 0.1204, 0.7407, 0.2439], ["Ga", 0.4759, 0.9954, 0.9257], ["O", 0.1593, 0.5148, 0.4003], ["O", 0.2877, 0.0894, 0.1266], ["O", 0.4972, 0.9396, 0.0679], ["O", 0.1882, 0.6143, 0.6413], ["O", 0.0836, 0.8099, 0.7317], ["O", 0.475, 0.5504, 0.2422], ["O", 0.2791, 0.7012, 0.8605], ["O", 0.5098, 0.6812, 0.4507], ["O", 0.7301, 0.5121, 0.9819], ["Ti", 0.309, 0.5871, 0.7661], ["Ti", 0.8267, 0.8432, 0.0236], ["Ti", 0.178, 0.3611, 0.3103], ["Ti", 0.5734, 0.9294, 0.1987], ["O", 0.7182, 0.8552, 0.1727], ["O", 0.5774, 0.3241, 0.6506], ["Ga", 0.0752, 0.5934, 0.2864], ["Ti", 0.6276, 0.3712, 0.5036], ["O", 0.6311, 0.6272, 0.7747], ["Ga", 0.4461, 0.3709, 0.7264], ["O", 0.0831, 0.229, 0.8164], ["Ga", 0.1778, 0.3375, 0.7641], ["O", 0.8373, 0.3821, 0.834], ["O", 0.0044, 0.3899, 0.9984], ["O", 0.9306, 0.3976, 0.3972], ["Ga", 0.5971, 0.248, 0.9671], ["Ti", 0.319, 0.0995, 0.7318], ["O", 0.3234, 0.7451, 0.1191], ["Ti", 0.3323, 0.2382, 0.1026], ["O", 0.7979, 0.0125, 0.9988], ["O", 0.3529, 0.4681, 0.6277], ["O", 0.5228, 0.2109, 0.4456], ["O", 0.5233, 0.6249, 0.0002], ["O", 0.8914, 0.7347, 0.6753], ["O", 0.2613, 0.334, 0.4532], ["O", 0.691, 0.4127, 0.3575], ["Ti", 0.6593, 0.7952, 0.7942], ["O", 0.7174, 0.7707, 0.9392], ["O", 0.763, 0.9184, 0.7698], ["O", 0.5047, 0.9781, 0.3475], ["Ti", 0.8268, 0.4821, 0.3], ["Ti", 0.735, 0.3163, 0.7411], ["Ga", 0.2005, 0.8352, 0.8344], ["O", 0.1244, 0.4648, 0.1965], ["O", 0.2018, 0.4746, 0.8469], ["O", 0.5962, 0.1012, 0.9036], ["Ti", 0.4464, 0.8289, 0.389], ["O", 0.0937, 0.2296, 0.3014], ["O", 0.6482, 0.7798, 0.6276], ["O", 0.178, 0.0931, 0.6506], ["O", 0.8481, 0.4283, 0.1625], ["Ti", 0.9308, 0.8598, 0.7506]]}, "structure_after_r2scan": {"lattice_angstrom": [[11.603, 0.062, -0.028], [0.062, 11.503, -0.047], [-0.028, -0.047, 11.537]], "sites_fractional": [["O", 0.4657, 0.8986, 0.5414], ["O", 0.7471, 0.2599, 0.0278], ["O", 0.6531, 0.0858, 0.1961], ["Ti", 0.8182, 0.9661, 0.503], ["Ga", 0.1707, 0.7435, 0.0899], ["O", 0.326, 0.2714, 0.7528], ["O", 0.5132, 0.7927, 0.2542], ["Ti", 0.1503, 0.0101, 0.0904], ["Ti", 0.4097, 0.6167, 0.1097], ["O", 0.2857, 0.8414, 0.3819], ["Ga", 0.4258, 0.8519, 0.6852], ["O", 0.9718, 0.5442, 0.575], ["O", 0.0518, 0.1055, 0.0271], ["Ga", 0.0667, 0.2473, 0.963], ["Ti", 0.0088, 0.0986, 0.316], ["Ga", 0.4077, 0.2984, 0.3854], ["Ti", 0.0528, 0.0835, 0.5781], ["O", 0.3563, 0.0876, 0.8951], ["Ti", 0.5732, 0.5583, 0.3578], ["O", 0.4885, 0.4288, 0.4264], ["O", 0.3023, 0.9237, 0.7507], ["O", 0.4217, 0.6907, 0.6759], ["Ti", 0.5891, 0.5374, 0.8986], ["Ti", 0.1574, 0.4826, 0.011], ["O", 0.7775, 0.1735, 0.7654], ["O", 0.3066, 0.5117, 0.059], ["O", 0.4377, 0.5001, 0.8251], ["Ga", 0.5277, 0.0551, 0.5044], ["O", 0.0694, 0.7639, 0.4769], ["Ti", 0.7741, 0.1239, 0.1193], ["O", 0.1689, 0.8778, 0.9938], ["O", 0.8234, 0.8427, 0.3973], ["O", 0.7887, 0.3496, 0.583], ["O", 0.3247, 0.3032, 0.2424], ["O", 0.1181, 0.3879, 0.6214], ["Ti", 0.8329, 0.4045, 0.9979], ["Ti", 0.5662, 0.6504, 0.6059], ["O", 0.9389, 0.8551, 0.9137], ["O", 0.0835, 0.9701, 0.2308], ["O", 0.0988, 0.6249, 0.0183], ["O", 0.5275, 0.8778, 0.816], ["O", 0.9986, 0.2248, 0.5504], ["O", 0.712, 0.6225, 0.2935], ["Ti", 0.1354, 0.8572, 0.3694], ["O", 0.9041, 0.7615, 0.1373], ["O", 0.4465, 0.0924, 0.646], ["O", 0.9364, 0.9792, 0.631], ["O", 0.6828, 0.0262, 0.5306], ["O", 0.9008, 0.1291, 0.2059], ["O", 0.102, 0.0096, 0.4394], ["Ti", 0.0376, 0.68, 0.6098], ["Ti", 0.9458, 0.3812, 0.5473], ["O", 0.4749, 0.2624, 0.0575], ["O", 0.9226, 0.6175, 0.3128], ["Ti", 0.8103, 0.7504, 0.2686], ["O", 0.6372, 0.5251, 0.5383], ["O", 0.2102, 0.3015, 0.021], ["O", 0.6004, 0.3596, 0.8541], ["O", 0.8909, 0.0739, 0.422], ["Ga", 0.7423, 0.0513, 0.8524], ["Ti", 0.2214, 0.4715, 0.5449], ["O", 0.1186, 0.7415, 0.2443], ["Ga", 0.4792, 0.9949, 0.9264], ["O", 0.1628, 0.5144, 0.3968], ["O", 0.28, 0.0864, 0.127], ["O", 0.4986, 0.9426, 0.0708], ["O", 0.1884, 0.6125, 0.6405], ["O", 0.0878, 0.8132, 0.7327], ["O", 0.4795, 0.5495, 0.2378], ["O", 0.2799, 0.7011, 0.8623], ["O", 0.5077, 0.6819, 0.4493], ["O", 0.7213, 0.5112, 0.9885], ["Ti", 0.307, 0.5865, 0.765], ["Ti", 0.8274, 0.8415, 0.026], ["Ti", 0.1794, 0.3601, 0.3048], ["Ti", 0.5754, 0.9328, 0.2019], ["O", 0.7206, 0.8574, 0.1754], ["O", 0.5791, 0.3254, 0.6475], ["Ga", 0.0751, 0.5934, 0.2857], ["Ti", 0.6248, 0.3611, 0.4961], ["O", 0.6305, 0.6245, 0.7742], ["Ga", 0.449, 0.369, 0.729], ["O", 0.0781, 0.2289, 0.8107], ["Ga", 0.1765, 0.3355, 0.762], ["O", 0.8312, 0.3924, 0.8304], ["O", 0.0014, 0.3921, 0.9933], ["O", 0.9319, 0.3965, 0.3959], ["Ga", 0.5958, 0.248, 0.9648], ["Ti", 0.3249, 0.102, 0.735], ["O", 0.3217, 0.7414, 0.1264], ["Ti", 0.3304, 0.2316, 0.093], ["O", 0.797, 0.0122, 0.0023], ["O", 0.3548, 0.4659, 0.6277], ["O", 0.528, 0.2129, 0.4439], ["O", 0.5179, 0.6323, 0.9971], ["O", 0.8953, 0.7347, 0.679], ["O", 0.2651, 0.3323, 0.4485], ["O", 0.6925, 0.4118, 0.3554], ["Ti", 0.6636, 0.7924, 0.7929], ["O", 0.7221, 0.766, 0.9388], ["O", 0.7656, 0.9179, 0.7697], ["O", 0.504, 0.9826, 0.3512], ["Ti", 0.8276, 0.4825, 0.3004], ["Ti", 0.7349, 0.3179, 0.7377], ["Ga", 0.2036, 0.8375, 0.8376], ["O", 0.1217, 0.4643, 0.1933], ["O", 0.1985, 0.4746, 0.8444], ["O", 0.5989, 0.0996, 0.9027], ["Ti", 0.4447, 0.8318, 0.3897], ["O", 0.0952, 0.2298, 0.3001], ["O", 0.6508, 0.7756, 0.6273], ["O", 0.1854, 0.0957, 0.6529], ["O", 0.8495, 0.429, 0.1615], ["Ti", 0.9347, 0.8613, 0.755]]}, "run_times": ["r²SCAN and HSE06 on the channel's crystal in our DFT code (8 atoms): 26 s on 16 vCPUs (Intel Xeon).", "melt and quench of the insulator on the channel with PET-MAD, 10 runs (218 atoms): 1,131 to 3,279 s each on 16 vCPUs (AMD EPYC).", "r²SCAN relaxation of the stack in our DFT code, 10 runs (218 atoms): 140 to 341 s each on 16 vCPUs (AMD EPYC, Intel Xeon).", "melt, quench and vibrations of the glass with PET-MAD, on its energy's gradient, 6 runs (114 atoms): 4,845 to 5,196 s each on 4 vCPUs (AMD EPYC).", "r²SCAN relaxation of the glass in our DFT code, 6 runs (114 atoms): 196 to 610 s each on 16 vCPUs (AMD EPYC).", "levels of the glass in our DFT code, once with HSE06 and twice with dielectric-dependent PBE0, 6 runs (114 atoms): 370 to 831 s each on 16 vCPUs (AMD EPYC, Intel Xeon)."]}